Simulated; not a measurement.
{"formula": "AgSbOSe", "space_group": "P4/nmm", "property": "relaxed structure and formation energy", "method": {"name": "r²SCAN", "program": "our DFT code", "known_error": "On compounds other than oxides and halides in our tests, it missed measured formation enthalpies by 0.06 eV per atom and volumes by 1.6% on average. Its competing phases and elements may have used any of our builds. Put on one zero, their energies agreed within 0.13 meV per atom in nine of ten, but about one magnetic run in fifty ended in another state."}, "notes": ["A learned potential took the relaxation's first steps, and DFT finished it. No distortion of lower symmetry was looked for, except any that an order of spins or orbitals brings, so the crystal may be unstable against one.", "The values with spin–orbit coupling rest on a further run, with no atom moved. All the others leave it out. In our tests on six compounds, our DFT code and VASP differed by 0.01 eV per atom on average in the coupling's effect on the formation energy.", "The hull is built from a list of measured and predicted phases of these elements, in the same method. Most of those were relaxed by a learned potential and then loosely by DFT, which in a few left the potential's cell as it was.", "In our tests the cohesive energies of 22 transition metals missed by 0.4 eV per atom on average, and a compound carries its elements' errors in proportion.", "The formation energy is relative to fcc Ag, rhombohedral Sb, O₂ molecules and trigonal Se.", "Our list of phases has no other structure of this formula, so none was compared.", "r²SCAN puts Cu's and Ag's filled d levels too high, so such a compound's gap is typically 0.6 to 1.1 eV too narrow, and can close."], "caution": "Some of these results are doubtful; see the notes after them.", "structure": {"origin_choice": 2, "cell": {"a": 3.901, "c": 9.513}, "sites": [["Ag", "2a", 0.75, 0.25, 0], ["Sb", "2c", 0.25, 0.25, 0.3752], ["O", "2b", 0.75, 0.25, 0.5], ["Se", "2c", 0.25, 0.25, 0.7923]], "relaxed_in": "r²SCAN", "before_relaxation": {"source": "a calculated one from the Open Quantum Materials Database", "space_group": "P4/nmm", "origin_choice": 2, "cell": {"a": 3.926, "c": 9.417}, "sites": [["Ag", "2a", 0.75, 0.25, 0], ["Sb", "2c", 0.25, 0.25, 0.3733], ["O", "2b", 0.75, 0.25, 0.5], ["Se", "2c", 0.25, 0.25, 0.7904]]}}, "values": {"formation_energy_eV_per_atom": -0.579, "energy_above_hull_meV_per_atom": 121, "cohesive_energy_eV_per_atom": 3.27, "band_gap_eV": 0.34, "gap_is_direct": false, "least_direct_gap_eV": 0.91, "density_g_per_cm3": 7.45, "volume_Å3_per_atom": 18.1, "magnetic_order": "none", "formation_energy_with_spin_orbit_eV_per_atom": -0.567, "band_gap_with_spin_orbit_eV": 0.31, "least_direct_gap_with_spin_orbit_eV": 0.8, "dimensions_of_bonding": 3, "is_polar": false, "nearest_neighbours_Å": {"Sb–O": 2.28, "Ag–Ag": 2.76, "Ag–Se": 2.78}, "neighbours": {"Ag": "4 Ag at 2.76 Å and 4 Se at 2.78 Å", "Sb": "4 O at 2.28 Å and 4 Se at 3.19 Å", "O": "4 Sb at 2.28 Å", "Se": "4 Ag at 2.78 Å and 4 Sb at 3.19 Å"}, "shortest_distances_of_other_pairs_Å": {"Sb–Sb": 3.64}, "lowest_mixture_of_other_formulas": [{"formula": "Sb2O3", "space_group": "Fd-3m", "share_of_atoms": 0.417, "formation_energy_eV_per_atom": -1.406, "structure_is_from": "the Materials Project"}, {"formula": "AgSbSe2", "space_group": "C2/c", "share_of_atoms": 0.333, "formation_energy_eV_per_atom": -0.242, "structure_is_by_analogy": true}, {"formula": "Ag2Se", "space_group": "P2_12_12_1", "share_of_atoms": 0.25, "formation_energy_eV_per_atom": -0.132, "structure_is_from": "the Materials Project"}], "energy_above_that_mixture_meV_per_atom": 121}, "notes_on_the_results": {"notes": ["With a gap as narrow as this crystal's, r²SCAN can put the wrong valley lowest, as it does in Ge.", "Through its 4 Se, Ag shares edges with 4 Ag and 4 Sb, and corners with 4 Ag (Ag–Se–Ag 89°) and 8 Sb. Through its 4 O and 4 Se, Sb shares faces with 4 Sb, edges with 4 Ag and 4 Sb, and corners with 8 Ag and 4 Sb.", "No moments survive from a start with parallel spins.", "The band gap is indirect, from a point near k = (0.19, 0.19, 0) to Z. The least direct gap lies at Z. Here k is in the reciprocal axes of the conventional cell."]}, "run_times": {"relaxation_and_ground_state": ["The learned potential PET-MAD, first guess at the structure, which DFT may not use (8 atoms): 11 s on 4 vCPUs (AMD EPYC).", "Our DFT code, r²SCAN single point, 3 runs (8 atoms): from 9 s (100 k-points) to 14 s (256 k-points) on 4 vCPUs, summing to 36 s.", "Our DFT code, r²SCAN relaxation, 2 runs (8 atoms): 18 s (256 k-points, 5 steps) and 21 s (128 k-points, 6 steps) on 4 vCPUs.", "Our DFT code, r²SCAN single point with band energies, 3 runs (8 atoms, 144 k-points): from 6 s (bands at 5 k-points) to 14 s (bands at 104 k-points) on 4 vCPUs (AMD EPYC), summing to 28 s.", "Our DFT code, r²SCAN+SOC single point with band energies (8 atoms, 100 k-points, bands at 12 k-points): 23 s on 4 vCPUs (Intel Xeon).", "Together these used 9.1 vCPU-minutes."]}}